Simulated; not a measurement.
{"formula": "C3HI2NS", "space_group": "P2_1/c", "property": "Bader charges", "method": {"name": "r²SCAN+rVV10, with Bader's analysis of the density", "program": "our DFT code", "known_error": "In our tests on over 100 crystals, our DFT code's and VASP's mean charges of an element differed by 0.01 e in the median, and by about 0.3 e at most, in perchlorates, where our DFT code's match a calculation with all the electrons."}, "notes": ["Sites are numbered by element in the order of the structure's list, and are given only where an element's atoms differ by 0.05 e or more.", "A Bader charge is not an oxidation state: in a salt it's usually smaller, and in an alloy it also counts how the atoms share the space.", "Our own script averages the atoms' charges, and gives any maximum of the density on a bond between two like atoms of a non-metal or metalloid to those atoms.", "The values leave out spin–orbit coupling.", "The remaining notes are on the crystal's structure and ground state.", "In a crystal of molecules, the gap in r²SCAN+rVV10 was typically 35 to 45% narrower than by G₀W₀ in our tests."], "values": {"mean_charges_e": {"C": 0.11, "H": 0.1, "N": -1.27, "S": 0.34, "I": 0.24}, "charges_of_unlike_sites_e": {"C1": 0.5, "C2": -0.46, "C3": 0.3, "I1": 0.27, "I2": 0.21}, "mean_basin_volumes_Å3": {"C": 10.5, "H": 6.8, "N": 15.2, "S": 26.0, "I": 44.2}}, "structure": {"cell": {"a": 7.27, "b": 13.461, "c": 7.842, "beta": 117.65}, "sites": [["C", "4e", 0.0781, 0.1723, 0.3337], ["C", "4e", 0.153, 0.0836, 0.307], ["C", "4e", 0.3662, 0.2277, 0.3409], ["H", "4e", 0.0666, 0.682, 0.1607], ["N", "4e", 0.1995, 0.2467, 0.8519], ["S", "4e", 0.3867, 0.1027, 0.3059], ["I", "4e", 0.0043, 0.5534, 0.7493], ["I", "4e", 0.4042, 0.674, 0.6364]], "relaxed_in": "r²SCAN+rVV10", "starting_structure": "a measured one from the Crystallography Open Database"}, "ground_state": {"method": "r²SCAN+rVV10", "program": "our DFT code", "energy_above_hull_meV_per_atom": 386, "magnetic_order": "none"}, "run_times": {"this_property": ["Our DFT code, r²SCAN+rVV10 single point with Bader charges (32 atoms, 60 k-points): 24 s on 16 vCPUs (AMD EPYC)."]}}